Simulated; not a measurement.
{"formula": "Sr3Mg2Cu2As4", "space_group": "P-3m1", "property": "effective masses", "method": {"name": "r²SCAN without spin–orbit coupling or phonons, as the bare bands' conductivity masses, averaged over each edge's carriers at 300 K", "program": "The DFT code and BoltzTraP2 26.3.1", "known_error": "In our tests against HSE06 with spin–orbit coupling, r²SCAN's mean masses were 8% off for the electrons of 12 semiconductors and 13% off for the holes of nine, which were mostly too light."}, "notes": ["A carrier's mass is the harmonic mean over directions.", "The distance to the next band is the least at one k-point, among the states within 0.1 eV of the edge.", "Spin–orbit coupling splits a degenerate valence top, and can make the holes' density-of-states mass lighter."], "values": {"electron_mass_mₑ": 0.73, "electron_masses_by_direction_mₑ": {"in the ab plane": 0.67, "along c": 0.88}, "electron_density_of_states_mass_mₑ": 1.5, "effective_density_of_conduction_states_at_300_K_per_cm3": 4.4e+19, "conduction_bottom_at": "L", "distance_to_the_next_conduction_band_eV": 0.05, "hole_mass_mₑ": 0.31, "hole_masses_by_direction_mₑ": {"in the ab plane": 0.21, "along c": 18}, "hole_density_of_states_mass_mₑ": 0.85, "effective_density_of_valence_states_at_300_K_per_cm3": 2e+19, "valence_top_at": "Γ", "distance_to_the_next_valence_band_eV": 0.0}, "structure": {"cell": {"a": 4.317, "c": 15.979}, "sites": [["Sr", "1a", 0, 0, 0], ["Sr", "2c", 0, 0, 0.265], ["Mg", "2d", "1/3", "2/3", 0.4405], ["Cu", "2d", "1/3", "2/3", 0.867], ["As", "2d", "1/3", "2/3", 0.1325], ["As", "2d", "1/3", "2/3", 0.6113]], "relaxed_in": "r²SCAN", "starting_structure": "a calculated one from the Alexandria database"}, "ground_state": {"method": "r²SCAN", "program": "dft", "energy_above_hull_meV_per_atom": 7, "magnetic_order": "none"}, "notes_on_the_results": {"notes": ["Two bands meet at the valence top.", "The remaining notes are on the crystal's structure and ground state.", "At its size, the gap in r²SCAN is typically 20 to 40% too narrow, by our tests, and can be under half the real one."]}, "run_times": {"this_property": ["r²SCAN single point with band energies, 2 runs (11 atoms, 98 k-points): 8 s (bands at 1 k-point) and 13 s (bands at 27 k-points) on 4 vCPUs (AMD EPYC).", "r²SCAN single point with band energies, 5 runs (11 atoms, 98 k-points): from 13 s (bands at 254 k-points) to 21 s (bands at 320 k-points) on 16 vCPUs (AMD EPYC), summing to 83 s.", "BoltzTraP2, band interpolation and Boltzmann transport (11 atoms, 7 bands, 651 irreducible k-points): 16 s on 4 vCPUs (Intel Xeon).", "Together these used 25 vCPU-minutes."]}}